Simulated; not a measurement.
{"defect": "interstitial O", "place": "7.9 Å into the Si from interface 1, Si(110) under SiO₂", "stack": "SiO₂ on Si(110)", "series": ["interstitial O in a stack of SiO₂ on Si(110), by its depth at interface 1, Si(110) under SiO₂", "interstitial O beside site 64 in a stack of SiO₂ on Si(110), and in stacks of the same bonding, by the channel's share of Ge"], "model": "The clean cell has 231 atoms and is 10.9 × 11.5 Å in the plane. It repeats 19 Å of Si and 12 Å of amorphous SiO₂, with no vacuum. In the plane the Si has r²SCAN's lattice constant (a = 5.444 Å). The film is one small, fully bonded network of about 2.3 g/cm³, which stands in for the glass. The channel's atoms with one, two and three bonds to O number 10, 1 and 0 at interface 1, and 10, 0 and 0 at interface 2. The cell is one of 48 networks that were annealed by switching bonds under a model of springs, with six H atoms on chosen sorts of site. The learned potential PET-MAD relaxed the lowest, and r²SCAN chose among eight for a low energy, a clean gap, a small field in the channel and a usual density. The cell was aged until 47 anneals and pushes with PET-MAD proposed nothing that r²SCAN put 0.01 eV lower. r²SCAN then relaxed its atoms and its period. A real interface has many local structures, and this is only one.", "method": "Plane-wave PAW DFT in our DFT code, with waves that fade out about a cutoff of 510 eV and end at 561, the one k-point (¼, ¼, ¼) and 0.01 eV of Gaussian smearing. The meta-GGA r²SCAN and the screened hybrid HSE06 each relaxed all the atoms, at a fixed lattice. The learned potential PET-MAD, which knows no charge, relaxed 68 starts near this site and proposed 32 forms. Rough neutral single points, and then the relaxed states' orbitals, suggested which charges could be stable with the Fermi level between about -0.3 and 1.4 eV on HSE06's scale below. No charge past ±4 was tried, nor past ±2 in a cell that differs from the clean one only by an O atom or an added H. r²SCAN relaxed the likeliest forms, and some that were built by rule, with the charge +1, 0 or −2. In each charge that it held, it also relaxed any new form among the lowest two that another learned potential found from those forms and 32 or more distortions. That search had two rounds, whose starts and forms are counted together, repeats included. The second had more and other distortions, and handed up to twice as many forms to r²SCAN. HSE06 relaxed the lowest of them and further starts, with the charge +1 or 0. Each charge's lowest state was then solved again, in every functional, with a free spin and a search for lower electronic states. A charge counts only if it stays at the defect. Its periodic images are removed by this study's own solution of Komsa and Pasquarello's model, with a Gaussian charge and a fitted dipole between layers of calculated permittivity, lined up at the far atoms. As a check, HSE06 relaxed each state again in a cell of twice the area, without that search. A layer's band edges are calculated apart, in the same functional on a k-mesh, and lined up by the potential at its inner atoms. They are the bulk material's, and lack a thin layer's confinement, though a monolayer's are those of the lone sheet. A crystal's have r²SCAN's shift from spin–orbit coupling, which nothing else has, and a glass's lie in the tails of its bands. No energy has vibrations or temperature.", "known_errors": "Against 10 measured levels of dangling bonds at Si and SiC under SiO₂, HSE06 was 0.58 eV off on average (28% of the gap). That failed our check, as it did no better between like cases than predicting no change. On Si its +1/0 levels were on average 0.31 eV too low (28%), and its 0/−1 levels 0.13 eV too high (12%). On SiC those of a C adatom over a second-layer C, which may not be the measured centre, were 2.01 eV too high (62%). Against 46 measured levels of main-group defects in bulk crystals, placed in the middle of such stacks' channels, HSE06 gave a value for 43, and was 0.13 eV off on average (7% of the gap). That missed our marks, but beat predicting no change between like cases. Against 24 measured levels of transition metals placed likewise, HSE06 was 0.18 eV off on average (13% of the gap). That passed our check. Against 9 measured levels in insulators, which are less surely assigned, HSE06 gave a value for 7, and was 0.54 eV off on average (8% of the insulator's calculated gap), mostly too low. That missed our marks, but beat predicting no change between like cases. Against 36 measured valence offsets at insulators, HSE06 was 0.73 eV off on average (36% of their size), mostly too low. That missed our marks, but beat predicting no change between like cases. HSE06's isotropic hyperfine couplings were a median of 22% from 9 measured ones. That missed our marks, but beat predicting no change between like cases. This stack's HSE06 barrier for holes from Si into amorphous SiO₂, as a mean over its interfaces, is 0.91 eV (20%) under the median of 4 laboratories' measurements. This stack's HSE06 barrier for electrons from the valence edge of Si into amorphous SiO₂, as a mean over its interfaces, is 0.33 eV (8%) under the median of 2 laboratories' measurements. A 4×4 k-mesh moved r²SCAN's formation energies of seven defects by up to 0.03 eV (about 1%) in a stack on Si that is 12 Å wide, and a Si vacancy's by 0.18 eV (about 5%) in one of 11 Å. The search for forms had one round unless the method says two, and it can miss a lower one, above all in a glass. After one round, a harder search put some charge over 0.1 eV lower in r²SCAN in 18 of 70 random defects, by 0.55 eV on average (19% of those formation energies) and up to 1.3. After two, a third round did so in 8 of 50 others, by 0.47 eV on average (23% of those formation energies) and up to 1.0. A state with fewer than two unpaired electrons had our DFT code's light search for lower electronic states, and its standard one lowered none of 180 such states. In 139 defects, VASP's r²SCAN levels on the same structures differed by 0.02 eV on average (0.8% of the first layer's HSE06 gap).", "notes": ["None of the other charges that were tried gave HSE06 a deep level in that range. This cell can't show a shallow level."], "conventions": "Edges, levels and orbitals count from each functional's own valence edge of Si, where that layer comes nearest to the defect. A formation energy has the Fermi level there, and exchanges atoms with O₂ molecules. Atoms keep their numbers in the clean stack. The near atoms' places count from the defect's centre, with z across the layers. Each is at its periodic image nearest that, so a bond may cross the cell's edge. An IAO charge is an atom's charge in our DFT code's intrinsic atomic orbitals.", "band_edges_eV": {"HSE06": {"Si": {"valence": 0.0, "conduction": 1.13}, "amorphous SiO₂": {"valence": -3.55, "conduction": 3.92}}, "HISS": {"Si": {"valence": 0.0, "conduction": 1.41}, "amorphous SiO₂": {"valence": -4.04, "conduction": 4.51}}, "TASK": {"Si": {"valence": 0.0, "conduction": 1.0}, "amorphous SiO₂": {"valence": -3.31, "conduction": 5.19}}, "r²SCAN": {"Si": {"valence": 0.0, "conduction": 0.76}, "amorphous SiO₂": {"valence": -2.97, "conduction": 3.39}}, "G₀W₀ from HSE06, in the bulk crystal, on HSE06's scale, with no like correction to the defect's levels": {"known_error": "G₀W₀'s edges aren't shown to be better than the hybrids'. It has no vertex terms or vibrations, its gap of Si is 1.41 eV, or 26% over the 1.12 measured at room temperature, and a start from r²SCAN made seven crystals' gaps 6 to 15% narrower.", "Si": {"valence": -0.55, "conduction": 0.86}}}, "lowest held charges as the Fermi level rises through the gap of Si": {"HSE06": ["0"], "HISS": ["0"], "TASK": ["0"], "r²SCAN": ["0"]}, "charge_states": [{"charge": "0", "formation_energy_eV": {"HSE06": -2.59, "HISS": -2.84, "r²SCAN": -2.77}, "in_HSE06": {"net_spin_moment_mu_B": 0, "atoms": [{"atom": "O232", "bonds_angstrom": {"Si80": 1.615, "Si64": 1.616}, "bond_angles_degrees": [159.9], "iao_charge": -0.92}, {"atom": "Si64", "bonds_angstrom": {"O232": 1.616, "Si53": 2.33, "Si61": 2.339, "Si71": 2.34}, "bond_angles_degrees": [93.9, 106.8, 106.9, 114.4, 115.5, 116.3], "iao_charge": 0.57, "iao_charge_in_the_clean_stack": 0.0}, {"atom": "Si80", "bonds_angstrom": {"O232": 1.615, "Si89": 2.326, "Si82": 2.332, "Si74": 2.334}, "bond_angles_degrees": [98.9, 99.1, 110.6, 114.2, 114.3, 117.1], "iao_charge": 0.57, "iao_charge_in_the_clean_stack": 0.0}], "new_bonds_angstrom": {"Si64–O232": 1.62, "Si80–O232": 1.61}, "broken_bonds_angstrom": {"Si64–Si80": 3.18}, "largest_move_of_a_host_atom_angstrom": {"within 5 Å": 0.42, "beyond": 0.1}, "included_correction_for_periodic_images_eV": 0.0, "near_atoms_angstrom": {"O232": [0.0, 0.0, 0.0], "Si80": [-0.69, -0.01, 1.46], "Si64": [1.15, 0.0, -1.13], "Si53": [-0.37, 0.0, -2.9], "Si82": [-1.9, 1.98, 1.3], "Si74": [-1.9, -2.0, 1.29], "Si61": [2.39, -1.97, -0.83], "Si71": [2.38, 1.97, -0.86], "Si89": [0.93, -0.01, 3.13], "Si50": [-1.74, 1.91, -2.65], "Si54": [-1.75, -1.91, -2.66], "Si72": [-3.12, 1.91, -0.72], "Si63": [-3.12, -1.91, -0.72], "Si70": [0.94, -3.84, -0.75], "Si69": [0.94, 3.84, -0.79], "Si81": [-0.44, 3.84, 1.15], "Si84": [-0.42, -3.84, 1.18]}}, "change of HSE06's formation energy in a cell of twice the area, eV": 0.01, "higher_forms_without_the_electronic_search": {"r²SCAN": [{"eV_higher": 0.11, "net_spin_moment_mu_B": 0, "new_bonds_angstrom": {"Si61–O232": 1.62, "Si64–O232": 1.62}, "broken_bonds_angstrom": {"Si61–Si64": 3.16}}]}}], "to_add_to_HSE06's_formation_energies_eV": {"with O from amorphous SiO₂ that is in equilibrium with the element Si": 4.29}, "charges_tried_and_not_held": {"HSE06": {"+1": "a hole lay in the stack's own filled states, wholly or in part"}, "r²SCAN": {"+1": "a hole lay in the stack's own filled states, wholly or in part"}}, "agreement_of_the_functionals": {"formation_energies_of_one_sign": "1 of 1"}, "run_times": ["r²SCAN relaxation in our DFT code, 10 runs (231 to 232 atoms): 48 to 373 s each on 16 vCPUs (AMD EPYC, AMD EPYC 9755, Intel Xeon).", "search of the defect's forms with the learned potential PET-MAD, 2 runs (232 atoms): 317 to 517 s each on 16 vCPUs (AMD EPYC).", "r²SCAN single point with a search for lower states in our DFT code (231 atoms): 91 s on 16 vCPUs (AMD EPYC).", "r²SCAN rough single points on the proposed forms in our DFT code, 5 runs (232 atoms): 53 to 139 s each on 16 vCPUs (AMD EPYC, Intel Xeon, Intel Xeon 6975P-C).", "relaxations with a learned potential, and not DFT, 2 runs (232 atoms): 6 to 9 s each on one shared H100.", "r²SCAN single point with a search for lower states in our DFT code (232 atoms): 10 s on one H100.", "HSE06 relaxation in our DFT code, 2 runs (231 to 232 atoms): 241 to 287 s each on 16 vCPUs (AMD EPYC, Intel Xeon).", "HSE06 single point with a search for lower states in our DFT code (231 atoms): 36 s on one H100.", "HSE06 relaxation in our DFT code, 2 runs (232 to 463 atoms): 24 to 34 s each on one H100.", "HSE06 single point with a search for lower states in our DFT code (232 atoms): 1,037 s on 32 vCPUs (Intel Xeon).", "HISS single point with a search for lower states in our DFT code, 2 runs (231 to 232 atoms): 46 to 59 s each on one H100.", "TASK single point with a search for lower states in our DFT code (232 atoms): 11 s on one H100.", "TASK single point with a search for lower states in our DFT code (231 atoms): 85 s on 16 vCPUs (AMD EPYC).", "HSE06 relaxation in our DFT code (462 atoms): 34 s on one H200."]}